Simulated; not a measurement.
{"formula": "Ca2YSbO6", "space_group": "R3", "property": "electronic permittivity and Born charges", "method": {"name": "HSE06 perturbation theory, with the ions held, on the structure from r²SCAN", "program": "dft", "known_error": "In our tests of HSE06 on 19 crystals without moments, the electronic permittivity was typically 2% from the measured one, and at worst 35% too low."}, "notes": ["The indices and the reflectance, at normal incidence, hold well below the gap and above the vibrations, and the polarisability is by Clausius and Mossotti's relation. A single permittivity is a mean over directions, and the single index and the reflectance follow from the mean electronic permittivity. The principal indices are listed lowest first, and the birefringence is their spread.", "Tensors have x along a and y in the plane of a and b, and a Born tensor is that of the atom at its site's listed position, with a row for each direction of the field. An element's sites are numbered in the structure's order.", "The structure's stability wasn't tested in HSE06.", "The values leave out spin–orbit coupling.", "The remaining notes are on the crystal's structure and ground state.", "The gap in r²SCAN is typically 20 to 30% too narrow, by our tests."], "structure": {"cell": {"a": 5.688, "c": 14.411}, "sites": [["Ca", "3a", 0, 0, 0], ["Ca", "3a", 0, 0, 0.4979], ["Y", "3a", 0, 0, 0.2253], ["Sb", "3a", 0, 0, 0.7195], ["O", "9b", 0.0085, 0.4051, 0.4576], ["O", "9b", 0.0816, 0.711, 0.2993]], "relaxed_in": "r²SCAN", "starting_structure": "a calculated one from the Alexandria database"}, "values": {"electronic_permittivity": 3.48, "refractive_index": 1.87, "principal_refractive_indices": [1.85, 1.873, 1.873], "birefringence": 0.023, "reflectance_below_the_gap": 0.091, "electronic_polarisability_Å3_per_formula_unit": 14.5, "electronic_permittivity_tensor": [[3.51, 0, 0], [0, 3.51, 0], [0, 0, 3.42]], "born_charges_e": [{"site": "Ca1", "mean": 2.37, "tensor": [[2.49, -0.02, 0], [0.02, 2.49, 0], [0, 0, 2.13]]}, {"site": "Ca2", "mean": 2.38, "tensor": [[2.4, 0.07, 0], [-0.07, 2.4, 0], [0, 0, 2.35]]}, {"site": "Y", "mean": 3.97, "tensor": [[4.01, -0.37, 0], [0.37, 4.01, 0], [0, 0, 3.88]]}, {"site": "Sb", "mean": 4.79, "tensor": [[4.79, 0.29, 0], [-0.29, 4.79, 0], [0, 0, 4.79]]}, {"site": "O1", "mean": -2.23, "tensor": [[-2.4, -0.32, 0.46], [-0.34, -2.12, 0.47], [0.49, 0.47, -2.18]]}, {"site": "O2", "mean": -2.27, "tensor": [[-2.55, 0.3, -0.51], [0.29, -2.06, 0.39], [-0.54, 0.47, -2.21]]}]}, "ground_state": {"method": "r²SCAN", "program": "dft", "energy_above_hull_meV_per_atom": 22, "magnetic_order": "none"}, "notes_on_the_results": {"notes": ["The remaining notes are on the crystal's structure and ground state.", "The crystal lies 22 meV per atom above another structure of this formula, one from our own calculations in space group P2_1/c."]}, "run_times": {"this_property": ["HSE06 single point (10 atoms, 25 k-points): 11 s on 16 vCPUs (Intel Xeon).", "HSE06 DFPT permittivity and Born charges with their ground state (10 atoms, 25 k-points, further k-points of its own for the field's response): 40 s on 16 vCPUs (Intel Xeon).", "Together these used 14 vCPU-minutes."]}}